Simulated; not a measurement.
{"material": "amorphous Zr₆₇Sc₂₁Hf₁₂ oxynitride with 49% N", "nominal_atomic_percent": {"Hf": 4.76, "N": 29.57, "O": 30.78, "Sc": 8.33, "Zr": 26.57}, "how_its_cells_were_made": "The learned potential PET-MAD-S 1.6 cooled 6 melts of about 99 atoms (starting temperature 3900 to 4400 K) at 87 to 290 K/ps, with its pressure corrected to DFT's, to 45% of their starting temperature, and then to 300 K in a few ps. VASP, in r²SCAN+rVV10 without spin, then relaxed each glass's atoms and volume at 0 K. Springs kept the hot anions from pairing. So fast a quench leaves more disorder than a real glass has, and the composition may really crystallise or unmix.", "cell": "Number 6 of 6. One cell's values scatter about the glass's.", "atoms_in_the_cell": {"Hf": 4, "N": 29, "O": 30, "Sc": 9, "Zr": 26}, "structure": {"method": "A learned potential's quench, last relaxed in r²SCAN+rVV10 by our DFT code.", "cubic_cell_side_angstrom": 10.907, "positions_angstrom": {"Hf": [[8.18, 1.11, 3.99], [6.98, 9.17, 2.89], [1.25, 6.56, 8.69], [1.97, 10.8, 3.75]], "N": [[1.54, 5.04, 10.02], [9.28, 4.01, 10.63], [5.13, 8.67, 6.99], [0.8, 7.63, 10.41], [4.97, 2.9, 8.41], [0.09, 10.62, 8.04], [9.12, 9.81, 0.03], [1.01, 10.41, 10.73], [10.32, 5.67, 8.06], [2.85, 8.82, 5.15], [1.33, 7.03, 2.49], [6.78, 4.84, 1.96], [9.45, 2.52, 5.1], [3.64, 0.7, 4.81], [6.74, 6.38, 9.94], [4.31, 4.09, 0.03], [4.38, 1.55, 1.62], [2.87, 10.8, 7.77], [9.3, 6.75, 0.54], [9.56, 4.81, 2.88], [0.96, 3.92, 1.56], [3.66, 6.01, 4.84], [4.57, 0.35, 9.99], [0.54, 10.74, 5.24], [2.36, 2.84, 7.3], [0.87, 4.33, 4.87], [8.61, 10.62, 5.53], [4.75, 3.24, 5.54], [8.73, 7.92, 8.82]], "O": [[0.28, 8.12, 7.65], [9.4, 5.53, 5.57], [2.74, 8.05, 8.12], [6.75, 7.6, 1.51], [1.54, 1.64, 2.86], [10.39, 2.51, 7.94], [7.29, 2.22, 10.82], [0.41, 9.91, 2.53], [3.79, 3.65, 3.19], [8.53, 7.99, 3.49], [2.59, 5.48, 7.42], [6.25, 0.1, 3.84], [6.67, 5.12, 5.21], [5.33, 8.49, 3.83], [6.42, 9.99, 1.11], [8.31, 0.7, 8.11], [10.34, 1.56, 10.4], [2.22, 2.43, 10.25], [5.26, 5.86, 7.53], [4.41, 6.34, 2.28], [6.96, 2.7, 3.6], [7.71, 8.13, 6.49], [3.66, 8.82, 10.77], [6.36, 9.23, 9.12], [8.72, 10.49, 2.78], [3.09, 9.58, 2.39], [5.76, 0.35, 6.62], [7.89, 3.85, 7.95], [9.41, 1.95, 2.3], [10.74, 7.83, 5.17]], "Sc": [[0.0, 6.1, 4.1], [1.77, 8.85, 0.89], [8.31, 4.22, 4.49], [3.8, 7.12, 6.63], [6.53, 7.41, 8.02], [0.38, 3.39, 10.58], [8.29, 6.44, 2.21], [10.44, 4.09, 6.67], [9.99, 9.41, 4.11]], "Zr": [[7.56, 8.52, 10.66], [0.41, 6.06, 0.9], [3.98, 1.61, 6.93], [1.5, 9.52, 6.73], [4.17, 9.5, 8.84], [10.21, 0.14, 1.1], [3.19, 7.53, 3.44], [5.55, 5.78, 0.65], [10.05, 0.85, 6.52], [10.45, 9.11, 9.49], [5.3, 2.19, 10.4], [4.93, 1.85, 3.7], [3.05, 3.99, 9.0], [5.17, 5.03, 3.84], [0.13, 3.08, 3.3], [4.5, 10.44, 0.94], [2.73, 4.23, 5.72], [6.05, 4.12, 7.08], [8.24, 3.45, 1.37], [8.71, 2.38, 9.19], [9.54, 7.24, 6.81], [7.3, 10.12, 7.16], [2.98, 3.16, 1.39], [1.42, 0.75, 9.19], [8.78, 5.86, 9.67], [4.74, 9.8, 5.28]]}}, "density": {"method": "The volume that VASP's r²SCAN+rVV10 gave after the learned potential's quench.", "known_error": "It was 4% from the measured density (root mean square) in 45 oxide glasses and dense films.", "g_per_cm3": 5.6}, "thermal_conductivity": {"method": "Calculated by the harmonic theory of Allen and Feldman, in r²SCAN+rVV10 without spin, by our plane-wave PAW DFT code. That relaxed the cell's atoms again at its volume, to 0.003 eV/Å, and found its force constants by perturbation theory, at 500 eV and Γ. They were interpolated to 4×4×4 wavevectors, with the long-ranged forces of the Born charges. A mode's diffusivity sums its couplings to the others by the heat flux, and we gave that sum's delta function a Gaussian's standard deviation of 1.2 meV, which is four spacings of the lower half of the modes. The modes have Bose–Einstein statistics, and the structure is frozen at every temperature. Anharmonicity, the long free paths of sound waves, any electrons' heat and a film's interfaces are left out.", "known_error": "It usually reads low, and it failed its check on films. For about 55 bulk oxide glasses at room temperature, it gave a median 0.8 of the measured value, and 0.65 to 1.1 for eight in ten. About a quarter of those were measured as diffusivities, which we multiplied by our own heat capacities. For 19 oxide and nitride films the median was 0.8 too, but that range was 0.5 to 1.6, and it predicted the changes between one laboratory's films no better than assuming none. In–Zn and In–Ga–Zn oxides read 0.45 to 0.75, and no oxide of Hf or Zr could be checked. Other temperatures are nearly unchecked, and the cold values can be much lower still, as Si₃N₄'s was at 100 K.", "at_300_k_w_per_m_k": 0.933, "along_x_y_and_z_at_300_k_w_per_m_k": [0.905, 0.948, 0.946], "by_temperature_w_per_m_k": {"100 K": 0.449, "150 K": 0.638, "200 K": 0.773, "250 K": 0.867, "300 K": 0.933, "400 K": 1.01, "500 K": 1.06, "600 K": 1.08}}, "dielectric_response": {"method": "Perturbation theory in r²SCAN+rVV10 by our DFT code, on a shifted 2×2×2 mesh, with the ions' part from the harmonic modes at Γ. One soft mode can dominate that part in a cell.", "known_error": "These weren't themselves checked against measurements. In 356 oxide cells both constants were a median 2% above those of a method in VASP, whose static constant erred by about 25% against measured oxides. That one was 1.6 to 1.8 times too high for five of nine films with much La or Zr, and only 0.4 to 0.6 of the four highest measured constants, those of Nb₂O₅, SrTa₂O₆, LaLuO₃ and a bismuth borate.", "electronic_dielectric_constant": 6.2, "static_dielectric_constant": 25.1, "mean_born_charges_e": {"Hf": 4.95, "N": -3.42, "O": -2.76, "Sc": 3.68, "Zr": 4.96}}, "notes_on_the_results": {"remarks": ["2 of the 6 melts showed Bragg peaks at first, and ended amorphous only when cooled again, faster."]}, "run_times": ["r²SCAN+rVV10 relaxation, perturbation theory with a field and Allen–Feldman sums in our DFT code (98 atoms): 540 s on 16 vCPUs (AMD EPYC)."]}